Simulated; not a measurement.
{"formula": "TiV2Se4", "space_group": "C2/m", "property": "altermagnetism and spin splitting", "method": {"name": "r²SCAN", "program": "dft", "known_error": "Its classing of a given order agreed with a second analysis for all 137 antiferromagnets in our tests, so it is as sure as the calculated order and structure."}, "notes": ["These values belong to the calculated collinear order, which may well not be the real one, and another order would have others.", "In the calculated order, spins are opposed in all of the V–V pairs at 3.41 Å and in none at 3.70 Å. The real crystal's pattern can be another.", "The remaining notes are on the crystal's structure and ground state.", "r²SCAN can choose the wrong magnetic order, or give one to a crystal that really has none."], "caution": "The crystal's structure or ground state is in some doubt; see the notes after the results.", "values": {"is_altermagnet": false, "largest_spin_moment_within_a_sphere_μB": 2.1}, "structure": {"cell": {"a": 13.368, "b": 3.697, "c": 6.417, "beta": 118.92}, "sites": [["Ti", "2a", 0, 0, 0], ["V", "4i", 0.2549, 0, 0.2817], ["Se", "4i", 0.117, 0, 0.4508], ["Se", "4i", 0.3694, 0, 0.0324]], "relaxed_in": "r²SCAN", "starting_structure": "a calculated one from the Alexandria database"}, "ground_state": {"method": "r²SCAN", "program": "dft", "energy_above_hull_meV_per_atom": 28, "magnetic_order": "antiferromagnetic"}, "notes_on_the_results": {"notes": ["It isn't an altermagnet, since an inversion takes one spin's atoms to the other's, which makes the two spins' bands the same at every k-point. None of the orders that were searched is one.", "The remaining notes are on the crystal's structure and ground state.", "Against the structure on which the magnetic orders were first compared, the lowest one's relaxation strains the crystal by up to 3.5% and shifts atoms by up to 0.12 Å.", "Calculated moments can open a gap as narrow as this crystal's in one that is really a metal, as r²SCAN's do in TaSe₂, though a real gap may also be wider."]}}